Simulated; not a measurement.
{"formula": "TlAgTe2", "space_group": "I-4m2", "property": "relaxed structure and ground state", "method": {"name": "r²SCAN", "program": "ABINIT 10.8.3", "in_general": "The crystal is relaxed with density functional theory in ABINIT, a plane-wave PAW code, using r²SCAN, a meta-GGA functional, with spin. DFT starts from a learned potential's guess (PET-MAD or PET-OMat) where that lies near the starting structure, and from the starting structure too where the guess goes far. A few collinear magnetic orders are tried wherever a moment survives, and the relaxation keeps the starting symmetry unless such an order lowers it. All this is at 0 K, for perfectly ordered crystals, without zero-point energy, spin–orbit coupling, a Hubbard U or long-range dispersion forces. ABINIT's PAW files are the JTH set, which was made with PBE."}, "caution": "Some of these results are doubtful; see the notes after them.", "structure": {"cell": {"a": 3.566, "c": 18.831}, "sites": [["Tl", "2a", 0, 0, 0], ["Ag", "2c", 0, 0.5, 0.25], ["Te", "4e", 0, 0, 0.3651]], "relaxed_in": "r²SCAN", "starting_structure": "a calculated one from the Materials Project", "before_relaxation": {"space_group": "I-4m2", "cell": {"a": 3.569, "c": 19.01}, "sites": [["Tl", "2a", 0, 0, 0], ["Ag", "2c", 0, 0.5, 0.25], ["Te", "4e", 0, 0, 0.3653]]}}, "values": {"volume_Å3_per_atom": 29.93, "density_g_per_cm3": 7.87, "formation_energy_eV_per_atom": -0.045, "band_gap_eV": 0.0, "magnetic_order": "none"}, "notes_on_the_results": {"notes": ["Relaxed TlAgTe₂: space group I-4m2, 4 atoms in the primitive cell, 29.93 Å³ per atom, 7.87 g/cm³", "Neighbours: Tl has 4 Tl at 3.57 Å and 8 Te at 3.58 Å [distorted TlTe₈ cube]. Ag has 4 Te at 2.81 Å and 4 Ag at 3.57 Å. Te has 2 Ag at 2.81 Å (79° apart) and 4 Tl at 3.58 Å.", "Formation energy: −0.045 eV per atom, from hcp Tl (space group P6_3/mmc), fcc Ag (space group Fm-3m) and trigonal Te (space group P3_121).", "Magnetism: no moments. No lower state came from starting with parallel spins.", "Band gap (r²SCAN): none, so it is a metal. The density of states at the Fermi level, averaged over about 0.1 eV, is 0.38 per eV per atom."], "on_the_method": {"caveats": ["This structure dates from 1964 and is doubtful: its published cell changes greatly when it is relaxed."]}}, "run_times": {"this_calculation": ["The learned potential PET-MAD, first guess at the structure, which DFT may not use (4 atoms): 10 s on 4 vCPUs (AMD EPYC).", "ABINIT, r²SCAN single point, 3 runs (4 atoms, light settings): from 57 s (49 k-points, spin-polarised) to 2.5 min (243 k-points, spin-polarised) on 16 vCPUs (AMD EPYC), summing to 4.7 min.", "The learned potential PET-OMat, finite-difference Hessian to precondition DFT's relaxation, 2 runs (4 atoms): 7 to 13 s each on 4 vCPUs.", "ABINIT, r²SCAN relaxation, 2 runs (4 atoms, 4 steps): 4.5 min (243 k-points) and 13 min (1,125 k-points) on 16 vCPUs (AMD EPYC).", "ABINIT, r²SCAN single point with band energies (4 atoms, 512 k-points, bands at 127 k-points): 2.7 min on 16 vCPUs (AMD EPYC).", "Together these used 6.6 vCPU-hours."]}}